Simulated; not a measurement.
{"formula": "LaZnPO", "space_group": "R-3m", "property": "relaxed structure and formation energy", "method": {"name": "r²SCAN", "program": "dft", "known_error": "On compounds other than oxides and halides in our tests, it missed measured formation enthalpies by 0.06 eV per atom and volumes by 1.6% on average. Its competing phases and elements may have used any of our builds. Put on one zero, their energies agreed within 0.13 meV per atom in nine of ten, but about one magnetic run in fifty ended in another state."}, "notes": ["A learned potential took the relaxation's first steps, and DFT finished it. No distortion of lower symmetry was looked for, except any that an order of spins or orbitals brings, so the crystal may be unstable against one.", "The hull is built from a list of measured and predicted phases of these elements, in the same method. Most of those were relaxed by a learned potential and then loosely by DFT, which in a few left the potential's cell as it was.", "The gap in r²SCAN is typically 20 to 30% too narrow, by our tests."], "structure": {"cell": {"a": 4.029, "c": 31.559}, "sites": [["La", "6c", 0, 0, 0.1179], ["Zn", "6c", 0, 0, 0.3042], ["P", "6c", 0, 0, 0.3842], ["O", "6c", 0, 0, 0.1948]], "relaxed_in": "r²SCAN", "before_relaxation": {"source": "a calculated one from the Alexandria database", "space_group": "R-3m", "cell": {"a": 4.047, "c": 31.592}, "sites": [["La", "6c", 0, 0, 0.118], ["Zn", "6c", 0, 0, 0.3041], ["P", "6c", 0, 0, 0.3848], ["O", "6c", 0, 0, 0.1949]]}}, "values": {"formation_energy_eV_per_atom": -2.088, "energy_above_hull_meV_per_atom": 0, "cohesive_energy_eV_per_atom": 5.0, "band_gap_eV": 1.45, "gap_is_direct": true, "least_direct_gap_eV": 1.45, "density_g_per_cm3": 5.64, "volume_Å3_per_atom": 18.49, "magnetic_order": "none", "dimensions_of_bonding": 3, "is_polar": false, "nearest_neighbours_Å": {"La–O": 2.41, "Zn–P": 2.42}, "neighbours": {"La": "4 O (3 at 2.41 and 1 at 2.43 Å) and 3 P at 3.15 Å", "Zn": "4 P (3 at 2.42 and 1 at 2.52 Å) and 3 Zn at 2.97 Å [ZnP₄ tetrahedron, angles 106 to 112°]", "P": "4 Zn (3 at 2.42 and 1 at 2.52 Å) and 3 La at 3.15 Å", "O": "4 La (3 at 2.41 and 1 at 2.43 Å)"}, "shortest_distances_of_other_pairs_Å": {"La–Zn": 3.64, "La–La": 3.86}, "lowest_mixture_of_other_formulas": [{"formula": "LaZn3P3", "space_group": "Pnma", "share_of_atoms": 0.583, "formation_energy_eV_per_atom": -0.76, "structure_is_by_analogy": true}, {"formula": "La2O3", "space_group": "P-3m1", "share_of_atoms": 0.417, "formation_energy_eV_per_atom": -3.683, "structure_is_from": "the Materials Project"}], "energy_above_that_mixture_meV_per_atom": -110}, "measured": ["Measured on LaZnPO (P4/nmm): band gap 1.5 eV (approximate).", "Measured on LaZnPO (phase not stated): optical gap 1.7 eV (direct allowed; weak absorption tail below 3 eV, assigned with bulk data and calculations, optical absorption)."], "notes_on_the_results": {"notes": ["Through its 3 P and 4 O, La shares edges with 9 La and 3 Zn, and corners with 6 Zn. Through its 4 P, Zn shares edges with 3 La and 3 Zn, and corners with 6 La and 6 Zn (Zn–P–Zn 112°).", "The formation energy is relative to double hcp La, hcp Zn, black P (measured enthalpies usually start from red P or else from white P, which lies higher) and O₂ molecules.", "Another structure of this formula, one from the Materials Project in space group P4/nmm, lies 1 meV per atom below the crystal, which counts as a tie, and its volume is about 2% smaller.", "The relaxed crystal is itself among the listed phases, one built by analogy with a form of PrZnPO.", "No moments survive from a start with parallel spins.", "The band gap is direct, at the zone-boundary point k = (0, 0, 1.5). Here k is in the reciprocal axes of the conventional cell."]}, "run_times": {"relaxation_and_ground_state": ["The learned potential PET-MAD, first guess at the structure, which DFT may not use (8 atoms): 14 s on 4 vCPUs (AMD EPYC).", "r²SCAN single point, 2 runs (8 atoms): 12 s (100 k-points, spin-polarised) and 14 s (338 k-points) on 4 vCPUs (AMD EPYC).", "r²SCAN relaxation (8 atoms, 100 k-points, 6 steps): 10 s on 4 vCPUs (AMD EPYC).", "r²SCAN single point with band energies, 2 runs (8 atoms, 100 k-points): 7 s (bands at 12 k-points) and 9 s (bands at 59 k-points) on 4 vCPUs.", "Together these used 4.4 vCPU-minutes."]}}